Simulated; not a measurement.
{"formula": "ScMg2Sn3", "space_group": "Cmmm", "property": "plasma frequency and Fermi velocity", "method": {"name": "r²SCAN", "program": "The DFT code and BoltzTraP2 26.3.1", "known_error": "In our tests on 28 metals, its plasma frequencies missed the measured ones by 13% in the median and were mostly too high, most of all in the magnets Fe and FeSn, at 1.7 and 2.6 times the measured."}, "notes": ["BoltzTraP2 interpolated the bands from 4684 irreducible k-points. The sums over the Fermi surface are at 300 K, without spin–orbit coupling. The plasma frequency is Drude's, unscreened. All electrons are taken to have one mean free path λ, which isn't calculated. Correlations that make electrons heavier are left out."], "structure": {"cell": {"a": 4.579, "b": 14.254, "c": 4.209}, "sites": [["Sc", "2a", 0, 0, 0], ["Mg", "4i", 0, 0.3323, 0], ["Sn", "2c", 0.5, 0, 0.5], ["Sn", "4j", 0, 0.1659, 0.5]], "relaxed_in": "r²SCAN", "starting_structure": "a calculated one from the Alexandria database"}, "values": {"plasma_frequency_eV": 6.08, "rms_fermi_velocity_1e5_m_per_s": 8.85, "resistivity_times_mean_free_path_1e-16_ohm_m2": 12.5, "lowest_plasma_frequency_eV": 5.1, "highest_plasma_frequency_eV": 6.61, "resistivity_times_mean_free_path_along_best_axis_1e-16_ohm_m2": 11.2, "resistivity_times_mean_free_path_along_worst_axis_1e-16_ohm_m2": 15.7}, "ground_state": {"method": "r²SCAN", "program": "dft", "energy_above_hull_meV_per_atom": 81, "magnetic_order": "none"}, "notes_on_the_results": {"notes": ["The plasma frequency is 6.61 eV along b, 6.42 along a and 5.10 along c, with a root mean square of 6.08. On their own k-mesh, these sums have 0.41 states per eV and atom at the Fermi level.", "The resistivity times λ is 11.2 × 10⁻¹⁶ Ω m² along b, 11.5 along a and 15.7 along c, with a harmonic mean of 12.5."]}, "run_times": {"this_property": ["r²SCAN single point with band energies (6 atoms, 336 k-points, bands at 110 k-points): 11 s on 4 vCPUs (AMD EPYC).", "r²SCAN single point with band energies, 9 runs (6 atoms, 336 k-points): from 7 s (bands at 261 k-points) to 23 s (bands at 2,342 k-points) on 16 vCPUs (AMD EPYC), summing to 1.9 min.", "BoltzTraP2, band interpolation and Boltzmann transport, 4 runs (6 atoms, 6 bands): from 11 s (110 irreducible k-points) to 24 s (1,734 irreducible k-points) on 4 vCPUs (Intel Xeon), summing to 60 s.", "BoltzTraP2, band interpolation and Boltzmann transport (6 atoms, 6 bands, 4,684 irreducible k-points): 79 s on 32 vCPUs (AMD EPYC).", "Together these used 76 vCPU-minutes."]}}